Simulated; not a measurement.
{"formula": "KPuVCl6", "space_group": "P-31c", "property": "magnetic ordering temperature, exchange couplings and magnons", "method": {"name": "r²SCAN+U (U = 1 eV on Pu and 1 eV on V) fit to collinear orders' energies, with a classical Monte Carlo", "program": "The DFT code and UppASD 6.0.2", "known_error": "On oxides and fluorides with a U it was mostly too low, and came within a quarter of the measured ordering temperature for 7 of 9 in our first test but only 1 of 11 in a second, where it gave 0.1 to 2 times the measured one, and it was far too high for a ferromagnetic iodide."}, "notes": ["These values belong to the calculated collinear order, which may well not be the real one, and another order would have others.", "The couplings are from the energies of collinear orders, with the relaxed crystal held. 13 runs were made, in cells of up to 36 atoms. The k-meshes have 8 to 32 points. The order's distortion, which is averaged out of the structure, is left out of these runs too. It lowers the calculated order, so the model can understate that order's stability and its ordering temperature.", "The Curie–Weiss temperature is much rougher than an ordering temperature, and can have the wrong sign where couplings compete.", "With a U the couplings and magnons may still be too strong. Classical spins order too low, which can hide that in the temperature.", "The remaining notes are on the crystal's structure and ground state.", "In our tests on five chlorides and bromides, the gap in r²SCAN with a U was up to 1.5 eV too narrow.", "r²SCAN+U can choose the wrong magnetic order, or give one to a crystal that really has none."], "caution": "Some of these results are doubtful; see the notes after them.", "structure": {"cell": {"a": 6.816, "c": 13.575}, "sites": [["K", "2b", 0, 0, 0], ["Pu", "2c", "1/3", "2/3", 0.25], ["V", "2d", "2/3", "1/3", 0.25], ["Cl", "12i", 0.0255, 0.3756, 0.6421]], "relaxed_in": "r²SCAN+U (U = 1 eV on Pu and 1 eV on V)", "starting_structure": "a calculated one from the Alexandria database"}, "values": {"neel_temperature_K": null}, "ground_state": {"method": "r²SCAN+U", "program": "dft", "energy_above_hull_meV_per_atom": 29, "magnetic_order": "antiferromagnetic"}, "notes_on_the_results": {"notes": ["Because of the f moments of Pu, none of the figures below is given as a value.", "They are fitted to E = −Σ J e·e over pairs of unit vectors, so a positive J favours parallel spins. There are 7 couplings, out to 7.9 Å, which take in those of longer bonds. Of the couplings, 2 are too small to tell from none, and taken as none. The fit misses the energies by 0.00 meV per spin, where those energies span 5.0 meV per spin. The spins are Pu 5.0 and V 3.0 μB, by the orders' net moments. Spin–orbit coupling is left out, and the functional describes the f moments of Pu badly, so what follows may be far from the truth.", "The chief couplings in meV, each with the first atom's number of such neighbours and how their spins lie: Pu–V −1.43 (3 at 3.93 Å, 67% opposed), +0.01 (2 at 6.79 Å, half opposed), +1.19 (3 at 7.87 Å, parallel); V–V +0.02 (6 at 6.82 Å, 67% opposed); Pu–Pu 0.00 (6 at 7.85 Å, half opposed).", "All of one atom's couplings add up to: Pu +4.99, V +4.95 meV. In such a sum each counts as positive where it favours this order. In the model, parallel spins lie 2.8 meV per spin above this order, with the structure held.", "Cooled in UppASD, the model ends in another collinear order, 0.01 meV per spin below this order. That gain is 0.3% of the cooled state's energy. In that state the Pu–V pairs at 6.79 Å that are opposed in this order have a mean cosine of +1.00, and the Pu–Pu pairs at 7.85 Å that are parallel in this order have a mean cosine of −0.33. The gain is under twice what the fit misses its own energies by, so it doesn't show which state is really lower.", "In a classical Monte Carlo (UppASD) the cooled state orders at 8.0 K, against 19 K in mean field. That state isn't the collinear order that was calculated, but is nearly level with it and has no net moment either. In one direction its order has next to no stiffness, since its layers or chains are hardly coupled or since couplings cancel, and a lone layer or chain of such spins never quite orders. So the Monte Carlo's figure is only an estimate: the temperature at which the order spreads across the finite sample that was simulated, or across one of its layers. Whether and where the real crystal orders would depend on its anisotropy and on quantum fluctuations, which are left out. The Curie–Weiss temperature is −2.3 K for these classical spins.", "With the same couplings, quantum spins that all had one S would have mean-field and Curie–Weiss temperatures (S + 1)/S times as large as these classical ones. But the model's moments differ in size, and if the real spins do too, no such factor holds.", "The remaining notes are on the crystal's structure and ground state.", "The ground state's moments on plutonium are the spins alone, without the orbital moments that spin–orbit coupling brings. The real moments on plutonium, and their order, may be quite different, or they may vanish.", "An order of the f orbitals shifts atoms by up to 0.02 Å, which is averaged out in the structure that is given.", "The ground state's band edges weren't searched for again with spin–orbit coupling, so its gap with that may be too wide."]}, "run_times": {"this_property": ["r²SCAN+U single point, 8 runs (36 atoms, spin-polarised): from 49 s to 3.3 min (both of those: 8 k-points) on 16 vCPUs (Intel Xeon), summing to 15 min.", "r²SCAN+U single point, 5 runs (18 atoms, 32 k-points, spin-polarised): 3.2 to 6.0 min each on 4 vCPUs (Intel Xeon), summing to 21 min.", "UppASD, classical Heisenberg Monte Carlo temperature scan with the model's ground state (8 spins and 56 couplings per cell, supercells of some thousands of spins): 78 s on 16 vCPUs (AMD EPYC).", "Together these used 5.7 vCPU-hours."]}}